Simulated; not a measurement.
{"formula": "C18H20N2NiO4", "space_group": "P-1", "property": "relaxed structure and formation energy", "method": {"name": "r²SCAN+rVV10", "program": "dft", "known_error": "On molecular and organic crystals with hydrogen in our tests, none with a Hubbard U, it put 14 formation energies 0.1 eV per atom below their measured enthalpies, and made volumes 5% too small, on average. Its competing phases and elements may have used any of our builds. Put on one zero, their energies agreed within 0.13 meV per atom in nine of ten, but about one magnetic run in fifty ended in another state."}, "notes": ["The hull is built from a list of measured and predicted phases of these elements, in the same method. Most of those were relaxed by a learned potential and then loosely by DFT, which in a few left the potential's cell as it was.", "In our tests the cohesive energies of 22 transition metals missed by 0.4 eV per atom on average, and a compound carries its elements' errors in proportion.", "The formation energy leaves out zero-point energy, which matters with so much hydrogen.", "The cohesive energy is relative to free atoms, and not to free molecules.", "An organic compound can lie far above the hull and still keep, since its bonds change only over high barriers.", "The groups are judged by their atoms' distances, and leave out bonds to metals.", "A label such as H1 counts that element's sites, in the structure's order.", "The formation energy is relative to N₂ molecules, H₂ molecules, ferromagnetic fcc Ni, graphite and O₂ molecules.", "Our list of phases has no other structure of this formula, so none was compared."], "caution": "Some of these results are doubtful; see the notes after them.", "structure": {"cell": {"a": 6.191, "b": 7.85, "c": 8.48, "alpha": 72.81, "beta": 80.21, "gamma": 85.88}, "sites": [["N", "2i", 0.2089, 0.9093, 0.8563], ["H", "2i", 0.0149, 0.5353, 0.3467], ["H", "2i", 0.0274, 1.0172, 0.7018], ["H", "2i", 0.0684, 0.5642, 0.1298], ["H", "2i", 0.0799, 0.6222, 0.7358], ["H", "2i", 0.2387, 0.3529, 1.0363], ["H", "2i", 0.2842, 0.1836, 0.2592], ["H", "2i", 0.3099, 0.7985, 0.4429], ["H", "2i", 0.3371, 0.367, 0.524], ["H", "2i", 0.458, 0.3558, 0.2512], ["H", "2i", 0.5022, 0.8633, 0.6188], ["Ni", "1a", 0, 0, 0], ["C", "2i", 0.0542, 0.4797, 0.7584], ["C", "2i", 0.2639, 0.3733, 0.7789], ["C", "2i", 0.3345, 0.8184, 0.1835], ["C", "2i", 0.3384, 0.319, 0.9317], ["C", "2i", 0.3928, 0.3282, 0.6444], ["C", "2i", 0.3974, 0.8285, 0.88], ["C", "2i", 0.4102, 0.7642, 0.3381], ["C", "2i", 0.4628, 0.7765, 0.0442], ["C", "2i", 0.4524, 0.2135, 0.2622], ["O", "2i", 0.1466, 0.9081, 0.1758], ["O", "2i", 0.1641, 0.9426, 0.6953]], "relaxed_in": "r²SCAN+rVV10", "before_relaxation": {"source": "a measured one from the Crystallography Open Database", "space_group": "P-1", "cell": {"a": 6.296, "b": 8.204, "c": 8.653, "alpha": 71.92, "beta": 80.61, "gamma": 83.84}, "sites": [["N", "2i", 0.2072, 0.9067, 0.8618], ["H", "2i", 0.0141, 0.5543, 0.3103], ["H", "2i", 0.0299, 0.9987, 0.6965], ["H", "2i", 0.0596, 0.5637, 0.1553], ["H", "2i", 0.0698, 0.5894, 0.7132], ["H", "2i", 0.2808, 0.3598, 0.9953], ["H", "2i", 0.3149, 0.2035, 0.2586], ["H", "2i", 0.3406, 0.8086, 0.4158], ["H", "2i", 0.3465, 0.3517, 0.5537], ["H", "2i", 0.4785, 0.3269, 0.2422], ["H", "2i", 0.4856, 0.8429, 0.6514], ["Ni", "1a", 0, 0, 0], ["C", "2i", 0.0605, 0.4823, 0.7486], ["C", "2i", 0.268, 0.374, 0.7725], ["C", "2i", 0.3393, 0.8248, 0.1816], ["C", "2i", 0.3437, 0.3217, 0.9225], ["C", "2i", 0.3912, 0.324, 0.6452], ["C", "2i", 0.3922, 0.8251, 0.8867], ["C", "2i", 0.4169, 0.7723, 0.3334], ["C", "2i", 0.4611, 0.7768, 0.0491], ["C", "2i", 0.4643, 0.2216, 0.2516], ["O", "2i", 0.1541, 0.9177, 0.1721], ["O", "2i", 0.1609, 0.9381, 0.7026]]}}, "values": {"formation_energy_eV_per_atom": -0.184, "energy_above_hull_meV_per_atom": 212, "cohesive_energy_eV_per_atom": 4.88, "band_gap_eV": 1.76, "gap_is_direct": false, "least_direct_gap_eV": 1.81, "density_g_per_cm3": 1.66, "volume_Å3_per_atom": 8.62, "magnetic_order": "none", "covalent_groups_of_non_metals_per_formula_unit": {"C9H10NO2": 2}, "dimensions_of_bonding": 0, "is_polar": false, "nearest_neighbours_Å": {"H–O": 1.0, "H–C": 1.08, "N–C": 1.3, "C–O": 1.32, "C–C": 1.38, "Ni–O": 1.82}, "neighbours": {"N": "1 C at 1.30 Å, 1 O at 1.38 Å (C–N–O 114°) and 1 Ni at 1.87 Å", "H1, H3, H4, H5, H6, H7, H8, H9 and H10": "1 C at 1.08 to 1.10 Å", "H2": "1 O at 1.00 Å, facing 1 O at 1.57 Å (O–H···O 144°)", "Ni": "2 O at 1.82 Å and 2 N at 1.87 Å [NiO₂N₂ square]", "C1 and C9": "3 H at 1.08 to 1.10 Å and 1 C at 1.50 Å", "C2 and C8": "3 C at 1.39 to 1.50 Å", "C3": "1 O at 1.32 Å and 2 C at 1.40 and 1.42 Å", "C4, C5 and C7": "1 H at 1.08 to 1.09 Å and 2 C at 1.38 to 1.41 Å (C–C–C 121 to 123°)", "C6": "1 N at 1.30 Å and 2 C at 1.45 and 1.50 Å", "O1": "1 C at 1.32 Å and 1 Ni at 1.82 Å (C–O–Ni 130°)", "O2": "1 H at 1.00 Å and 1 N at 1.38 Å"}, "lowest_mixture_of_other_formulas": [{"formula": "C", "share_of_atoms": 0.367}, {"formula": "NH3·H2O", "space_group": "Pbca", "share_of_atoms": 0.311, "formation_energy_eV_per_atom": -0.675}, {"formula": "CH4", "space_group": "I-43m", "share_of_atoms": 0.167, "formation_energy_eV_per_atom": -0.258, "structure_is_from": "the Materials Project"}, {"formula": "H2O", "space_group": "R-3", "share_of_atoms": 0.133, "formation_energy_eV_per_atom": -1.067, "structure_is_from": "the Materials Project"}, {"formula": "Ni", "share_of_atoms": 0.022}], "energy_above_that_mixture_meV_per_atom": 212}, "measured": ["Measured at an unlisted temperature: a = 6.296 Å, b = 8.204 Å, c = 8.653 Å, α = 71.92°, β = 80.61° and γ = 83.84° (Voutsas et al., Zeitschrift für Kristallographie - New Crystal Structures 214, 33, 1999; COD 8101418). The relaxed volume is 7.3% smaller. In the measured cell, the relaxed fractional coordinates put every atom but H within 0.12 Å of its measured place, and every H within 0.40 Å. A measured place of H is often rough, above all where it was found with X-rays, which hardly see H and put it too near the atom that it is bonded to.", "Measured: volume 9.30 Å³/atom (293 K, diffraction).", "Measured: volume 8.85 Å³/atom (100 K, diffraction)."], "notes_on_the_results": {"notes": ["DFT reaches this structure both by itself and after a learned potential has taken the relaxation's first steps. No distortion of lower symmetry was looked for, except any that an order of spins or orbitals brings, so the crystal may be unstable against one.", "Its volume ends 7% smaller than in the measured structure from which it began. The calculation leaves out thermal and zero-point expansion.", "The strongest bonds, judged by their lengths, form separate NiC₁₈O₄N₂H₂₀ groups, and the shortest contact between those is H–H at 2.18 Å. Between atoms other than H it is C–C at 3.19 Å.", "No moments survive from a start with parallel spins.", "The band gap is indirect, from the zone-boundary point k = (0, 0.5, 0.5) to the zone-boundary point k = (0.5, 0.5, 0). The least direct gap lies at the zone-boundary point k = (0, 0.5, 0.5). Here k is in the reciprocal axes of the conventional cell.", "In our tests on crystals of molecules, so narrow a gap in r²SCAN+rVV10 was typically 40 to 50% narrower than HSE06's."]}, "run_times": {"relaxation_and_ground_state": ["The learned potential PET-OMat, first guess at the structure, which DFT may not use (45 atoms): 31 s on 4 vCPUs (AMD EPYC).", "r²SCAN+rVV10 single point, 2 runs (45 atoms, 24 k-points, spin-polarised): 16 to 17 s each on 16 vCPUs (AMD EPYC).", "r²SCAN+rVV10 relaxation, 6 runs (45 atoms): from 10 s (48 k-points, 2 steps) to 79 s (45 k-points, spin-polarised, 16 steps) on 16 vCPUs (AMD EPYC), summing to 3.4 min.", "r²SCAN+rVV10 single point with band energies, 2 runs (45 atoms, 24 k-points): 10 s (bands at 53 k-points) and 13 s (bands at 125 k-points) on 16 vCPUs (AMD EPYC).", "Together these used 71 vCPU-minutes."]}}